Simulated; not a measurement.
{"formula": "Ta5NbPt2", "space_group": "P-4m2", "property": "Bader charges", "method": {"name": "r²SCAN, with Bader's analysis of the density", "program": "our DFT code", "known_error": "In our tests on over 100 crystals, our DFT code's and VASP's mean charges of an element differed by 0.01 e in the median, and by about 0.3 e at most, in perchlorates, where our DFT code's match a calculation with all the electrons."}, "notes": ["Sites are numbered by element in the order of the structure's list, and are given only where an element's atoms differ by 0.05 e or more.", "A Bader charge is not an oxidation state: in a salt it's usually smaller, and in an alloy it also counts how the atoms share the space.", "Our own script averages the atoms' charges, and gives any maximum of the density on a bond between two like atoms of a non-metal or metalloid to those atoms.", "Electrons between the atoms, as in an electride, count as an atom's unless the density has a maximum there.", "The values leave out spin–orbit coupling."], "values": {"mean_charges_e": {"Ta": 0.72, "Nb": 0.72, "Pt": -2.16}, "charges_of_unlike_sites_e": {"Ta1": 0.76, "Ta2": 0.71}, "mean_basin_volumes_Å3": {"Ta": 15.5, "Nb": 14.8, "Pt": 22.8}}, "structure": {"cell": {"a": 5.175, "c": 5.145}, "sites": [["Ta", "1a", 0, 0, 0], ["Ta", "4k", 0.2508, 0.5, 0.2532], ["Nb", "1d", 0, 0, 0.5], ["Pt", "2g", 0, 0.5, 0.7577]], "relaxed_in": "r²SCAN", "starting_structure": "a calculated one from the Open Quantum Materials Database"}, "ground_state": {"method": "r²SCAN", "program": "our DFT code", "energy_above_hull_meV_per_atom": 0, "magnetic_order": "none"}, "run_times": {"this_property": ["Our DFT code, r²SCAN single point with Bader charges (8 atoms, 640 k-points): 41 s on 4 vCPUs (AMD EPYC)."]}}